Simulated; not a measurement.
{"reaction": "GaCl2(OSiMe3) → GaCl2 + OSiMe3", "what": "Loss of OSiMe3 from dichloro(trimethylsiloxo)gallium as a radical, in the gas", "ligands": {"OSiMe3": "trimethylsiloxo"}, "about": "Each species is calculated as one uncharged molecule in vacuum, in its lowest form found, whatever its form in a real solid, liquid or vapour. Molecules are chosen to fill series, and some have never been made.", "series": ["Loss of OSiMe3 from MCl2(OSiMe3) as a radical, in the gas", "Loss of X from GaCl2X as a radical, in the gas", "Loss of OSiMe3 from Ga(OSiMe3)Z2 as a radical, in the gas"], "method": {"program": "The DFT code, in Gaussian basis sets, with all electrons and scalar relativity (X2C).", "structures": "Shapes, conformers and spins were searched with the learned potential OrbMol-v2. The lowest few of each spin were then relaxed in PBE0-D3(BJ), which also gave the harmonic vibrations. That used x2c-TZVPPall on C and H, and the energies' basis on other atoms.", "energies": "Single points on those structures, each with a search for lower electronic states, in x2c-TZVPPall (quadruple zeta from K on) with added diffuse functions, and with no counterpoise correction. Open shells are unrestricted, and so is a singlet where that lowers it. Each species has the spin that is lowest in ωB97M-V, which is the main method. ωB97M(2) is a double hybrid.", "CCSD(T)": "On restricted Hartree–Fock orbitals, in x2c-TZVPPall, plus MP2's change on going to x2c-QZVPPall with added diffuse functions. Hf to Hg instead have cc-pwCVTZ-PP and cc-pwCVQZ-PP, with core potentials. The valence is correlated, with any shells just under it, and the rest is frozen. It isn't extrapolated to a complete basis.", "thermal_terms": "An ideal gas at 1 bar, of rigid rotors with PBE0-D3(BJ)'s unscaled harmonic vibrations. The entropy of modes under about 100 cm⁻¹ is damped by Grimme's formula. Only one conformer counts, so entropies and free energies of floppy molecules are rough. All the methods share these terms, and the spin–orbit shift.", "charges_and_bond_orders": "Intrinsic charges and spin populations come from the DFT code's own form of intrinsic atomic orbitals, and bond orders are Wiberg–Mayer indices in similar orbitals.", "spin_orbit_coupling": "Only degenerate radicals' first-order lowering is counted, from their PBE0 orbitals, or for a free atom from the DFT code's built-in PBE atom."}, "check_against_measurements": "This reaction counts as unchecked, as the check had too few cases like it. On 36 measured main-group bond enthalpies (nearly all to H, halogens or alkyls, and none of them to Ga or In), ωB97M-V is off by a mean of 10 kJ/mol (3.1%), and passes the marks that were set beforehand.", "check_of_the_search": "Of 139 random reactions that were searched again, with 2.5 times the effort and other random starts, 0 of 263 species and 2 of 32 saddles came out over 4 kJ/mol lower. The largest fall in a barrier was 41 kJ/mol (13%). The reaction enthalpies moved by a mean of 0.1 kJ/mol (0.04%). That leaves out 1 whose repeat hadn't ended.", "products_less_reactants": {"enthalpy_at_298_K_kJ_per_mol": {"ωB97M-V": 427.4, "PBE0-D3(BJ)": 412.8, "r²SCAN-D4": 407.8, "ωB97M(2)": 441.1, "CCSD(T)": 447.8}, "agreement": "The 5 values agree on its sign. They span 40 kJ/mol, or 9% of ωB97M-V's.", "its_parts_kJ_per_mol": {"ωB97M-V electronic energy": 436.4, "spin–orbit shift": -0.7, "PBE0-D3(BJ) zero-point energy": -9.1, "heating to 298 K": 0.9}, "PBE0-D3(BJ)_entropy_at_298_K_J_per_mol_K": 186, "ωB97M-V_Gibbs_energy_at_1_bar_kJ_per_mol": {"298 K": 372, "500 K": 332, "700 K": 292}, "D3(BJ)_dispersion's_part_of_PBE0's_value_kJ_per_mol": 12.2}, "the_broken_bond_in_PBE0-D3(BJ)": {"ligand": "OSiMe3", "distances_Å": {"Ga–O": 1.738}, "bond_order": 0.88, "relaxed_force_constant_N_per_m": 431, "ligand's_intrinsic_charge_e": -0.39, "ligand's_Bader_charge_e": -0.6, "electronic_energy_to_part_the_unrelaxed_fragments_kJ_per_mol": 426, "their_relaxation_afterwards_kJ_per_mol": {"the rest": -3, "the ligand": -2}}, "ceilings_on_the_rate": {"method": "A rough ceiling, as no path was searched: the equilibrium constant, times the rate at which the two products would rejoin if every collision of hard spheres 5 Å across did so, and at most kT/h. A barrier to rejoining, a change of spin or the need to line up makes the real rate lower, perhaps by powers of ten. It's the forward rate alone, in the high-pressure limit, so a small molecule at a reactor's pressure can be far slower, and a surface far faster. The rates aren't checked against measurements, and an error of 10 kJ/mol changes one 8-fold at 300 °C. The methods share their entropies, whose error can be tenfold too, and isn't in the spread.", "200 °C": {"log10_of_the_rate_per_s": {"ωB97M-V": -27.5, "PBE0-D3(BJ)": -25.9, "r²SCAN-D4": -25.3, "ωB97M(2)": -29.0, "CCSD(T)": -29.8}, "spread_across_methods_in_powers_of_ten": 4.4, "in_ωB97M-V": {"set_by": "the products' parting", "ΔH_kJ_per_mol": 426, "log10_of_the_prefactor_of_exp(−ΔH/RT)_per_s": 19.5}}, "300 °C": {"log10_of_the_rate_per_s": {"ωB97M-V": -19.2, "PBE0-D3(BJ)": -17.9, "r²SCAN-D4": -17.5, "ωB97M(2)": -20.5, "CCSD(T)": -21.1}, "spread_across_methods_in_powers_of_ten": 3.6, "in_ωB97M-V": {"set_by": "the products' parting", "ΔH_kJ_per_mol": 424, "log10_of_the_prefactor_of_exp(−ΔH/RT)_per_s": 19.4}}, "400 °C": {"log10_of_the_rate_per_s": {"ωB97M-V": -13.4, "PBE0-D3(BJ)": -12.3, "r²SCAN-D4": -11.9, "ωB97M(2)": -14.5, "CCSD(T)": -15.0}, "spread_across_methods_in_powers_of_ten": 3.1, "in_ωB97M-V": {"set_by": "the products' parting", "ΔH_kJ_per_mol": 423, "log10_of_the_prefactor_of_exp(−ΔH/RT)_per_s": 19.4}}}, "species": [{"species": "GaCl2(OSiMe3)", "name": "dichloro(trimethylsiloxo)gallium", "formula": "C3H9Cl2GaOSi", "spin": "singlet", "starts_relaxed": {"by the learned potential": 32, "by DFT, until clearly higher": 2}, "in_PBE0-D3(BJ)": {"bonds_to_the_centre": [{"ligand": "Cl", "count": 1, "distances_Å": {"Ga–Cl": 2.103}, "bond_order": 1.01, "relaxed_force_constant_N_per_m": 268, "ligand's_intrinsic_charge_e": -0.28}, {"ligand": "Cl", "count": 1, "distances_Å": {"Ga–Cl": 2.117}, "bond_order": 0.96, "relaxed_force_constant_N_per_m": 251, "ligand's_intrinsic_charge_e": -0.31}, {"ligand": "OSiMe3", "count": 1, "distances_Å": {"Ga–O": 1.738}, "bond_order": 0.88, "relaxed_force_constant_N_per_m": 431, "ligand's_intrinsic_charge_e": -0.39}], "angles_degrees": {"Cl–Ga–Cl": [119], "Cl–Ga–O": [120, 121]}, "centre's_charge_e": {"intrinsic": 0.98, "Bader": 1.73}, "dipole_moment_D": 1.76, "highest_filled_level_eV": -8.32, "orbital_gap_eV": 6.7, "zero_point_energy_kJ_per_mol": 309.8, "entropy_at_298_K_J_per_mol_K": 484, "strongest_harmonic_infrared_bands_[cm⁻¹,km/mol]": [[457, 97], [764, 48], [862, 257], [974, 580], [1276, 128]], "atoms_Å": "Ga 0.000 0.000 0.000; Cl -1.032 -0.582 -1.738; Cl 0.479 2.042 0.286; C 0.269 -0.023 3.799; Si 1.229 -1.131 2.644; C 2.950 -0.458 2.386; C 1.284 -2.878 3.285; O 0.445 -1.198 1.179; H 0.218 0.998 3.413; H 0.743 0.018 4.783; H -0.751 -0.387 3.936; H 2.919 0.559 1.987; H 3.516 -1.080 1.689; H 3.502 -0.427 3.328; H 0.276 -3.279 3.410; H 1.822 -3.530 2.594; H 1.788 -2.921 4.253"}}, {"species": "GaCl2", "name": "gallium dichloride", "formula": "Cl2Ga", "spin": "doublet", "⟨S²⟩_in_ωB97M-V": 0.754, "starts_relaxed": {"by the learned potential": 8, "by DFT, until clearly higher": 3}, "in_PBE0-D3(BJ)": {"bonds_to_the_centre": [{"ligand": "Cl", "count": 2, "distances_Å": {"Ga–Cl": 2.154}, "bond_order": 1.04, "relaxed_force_constant_N_per_m": 208, "ligand's_intrinsic_charge_e": -0.29}], "angles_degrees": {"Cl–Ga–Cl": [119]}, "centre's_charge_e": {"intrinsic": 0.58, "Bader": 1.1}, "centre's_intrinsic_spin_population": 0.69, "dipole_moment_D": 1.74, "highest_filled_level_eV": -7.15, "orbital_gap_eV": 2.98, "zero_point_energy_kJ_per_mol": 5.3, "entropy_at_298_K_J_per_mol_K": 302, "strongest_harmonic_infrared_bands_[cm⁻¹,km/mol]": [[113, 4], [363, 22], [412, 102]], "atoms_Å": "Ga 0.000 0.000 0.000; Cl -2.016 -0.518 0.554; Cl 1.107 -1.304 -1.309"}}, {"species": "OSiMe3", "name": "trimethylsiloxyl radical", "formula": "C3H9OSi", "smiles": "C[Si](C)(C)[O]", "spin": "doublet", "⟨S²⟩_in_ωB97M-V": 0.754}], "run_times": ["search over shapes, conformers and spins, with the learned potential OrbMol-v2, 3 runs (3 to 17 atoms): 12 to 129 s each on 4 vCPUs (AMD EPYC).", "PBE0-D3(BJ) relaxations and vibrations, in the DFT code (17 atoms): 394 s on 8 vCPUs (AMD EPYC).", "single points in four functionals, with PBE0's charges and bond orders, in the DFT code (17 atoms): 143 s on 8 vCPUs (AMD EPYC).", "PBE0-D3(BJ) relaxations and vibrations, in the DFT code, 2 runs (3 to 14 atoms): 65 to 71 s each on 4 vCPUs (AMD EPYC).", "single points in four functionals, with PBE0's charges and bond orders, in the DFT code, 2 runs (3 to 14 atoms): 21 to 90 s each on 4 vCPUs (AMD EPYC).", "CCSD(T) in a triple-zeta basis, and MP2 in a quadruple-zeta one, in the DFT code, 2 runs (14 to 17 atoms): 172 to 407 s each on 16 vCPUs (AMD EPYC).", "CCSD(T) in a triple-zeta basis, and MP2 in a quadruple-zeta one, in the DFT code (3 atoms): 15 s on 4 vCPUs (AMD EPYC).", "PBE0-D3(BJ) single points of the two unrelaxed fragments, in the DFT code (14 atoms): 19 s on 4 vCPUs (AMD EPYC)."]}